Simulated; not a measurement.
{"material": "amorphous Sn₄₂In₃₃Zn₂₅ oxide", "family": "amorphous oxide semiconductors", "design": {"base": "Sn", "second": "Zn", "second_percent": 25, "third": "In", "third_percent": 33, "fourth": null, "fourth_percent": 0}, "nominal_atomic_percent": {"In": 12.77, "O": 61.32, "Sn": 16.25, "Zn": 9.67}, "method": "One cell of this glass, which learned potentials quenched from the melt and DFT then relaxed. One cell's values scatter about the glass's. Springs kept the hot anions from pairing. So fast a quench leaves more disorder than a real glass has, and the composition may really crystallise or unmix. VASP then calculated the cells in r²SCAN+rVV10 at one k-point, without spin. A cell counts as relaxed if no force is over 0.15 eV/Å. A learned potential proposes how the ions follow a strain or a field, and directions in which it slides are pinned. That can leave one cell's modulus a fifth too high. The moduli are Voigt's averages, an upper bound. Neighbours are counted within 1.32 times the cation's usual distance to its three nearest anions, and their means are over the cations. The mean bond length averages each kind of bond's median. The formation energy is from the elements' crystals and molecules, whose runs had their own cutoff and k-meshes, with no correction. The electrons' responses are plain r²SCAN's. The spectrum is of independent electrons on a finer mesh, with the empty bands raised by HSE06's shift. Tauc's line is fitted where α is 30,000 to 200,000 per cm, and no gap is given where it ends well below the cells' lowest transitions. The index is at 633 nm, from ε∞ in a finite field, with that spectrum's dispersion.", "check_against_measurements": {"summary": "Against measurements on dense films and bulk glasses of oxides and oxynitrides, this method's mean error, and its root-mean-square error in a change, were: density 1% low and 5% (45 cases); Young's modulus 18% low and 21% (29 cases); index 1% high and 3% (34 cases); dielectric constant κ 3% low and 37% (76 cases); Tauc gap 13% low and 23% (31 cases, and 1 with no value). Over amorphous materials of all sorts, they were 1% high and 2% for 50 bond lengths, and 1% high and 13% for 53 coordination numbers. No formation energy or thermal conductivity was compared.", "properties": {"density": {"bar": "met", "least_change_taken_as_resolved": "12%"}, "Young's modulus": {"bar": "missed, with an error in a change of 21% (23% among films), against a bar of 11% and 64% for predicting no change", "least_change_taken_as_resolved": "26%"}, "refractive index": {"bar": "missed, with an error in a change of 4.1% among films, against a bar of 3.5% and 19% for predicting no change", "least_change_taken_as_resolved": "7%"}, "dielectric constant κ": {"bar": "missed, with an error in a change of 37% (45% among films), against a bar of 15% and 90% for predicting no change", "least_change_taken_as_resolved": "57%"}, "mean bond length": {"bar": "missed, with an error in a change of 2.7% among films, against a bar of 2% and 22% for predicting no change", "least_change_taken_as_resolved": "4%"}, "mean coordination number": {"bar": "missed, with an error in a change of 13% (15% among films), against a bar of 10% and 69% for predicting no change", "least_change_taken_as_resolved": "17%"}}}, "atoms_in_the_cell": {"In": 12, "O": 60, "Sn": 16, "Zn": 10}, "density_g_per_cm3": 6.477, "youngs_modulus_gpa": 104.097, "mean_coordination": 5.342, "mean_bond_length_angstrom": 2.079, "formation_energy_ev_per_atom": -1.738, "bulk_modulus_gpa": 109.279, "shear_modulus_gpa": 38.806, "failures": [], "structure_from_the_learned_potential": {"cubic_cell_side_angstrom": 10.791, "positions_angstrom": {"In": [[1.435, 1.595, 1.451], [9.39, 3.324, 1.661], [9.43, 8.627, 6.374], [4.086, 8.068, 7.791], [9.222, 6.639, 1.323], [2.95, 8.801, 0.375], [7.093, 2.701, 9.888], [7.008, 3.224, 6.338], [1.384, 6.097, 0.299], [4.258, 3.876, 0.883], [0.927, 4.576, 3.74], [8.656, 6.152, 4.575]], "O": [[10.232, 6.557, 10.299], [0.17, 9.717, 7.294], [10.329, 5.157, 5.273], [3.865, 9.715, 9.356], [5.766, 3.274, 2.383], [2.424, 7.276, 1.682], [8.328, 5.042, 2.504], [5.384, 4.003, 9.886], [2.368, 1.139, 3.99], [2.806, 3.121, 2.053], [5.433, 4.51, 7.139], [8.522, 4.553, 7.279], [1.858, 7.743, 9.783], [5.39, 5.656, 1.164], [2.595, 10.515, 1.522], [8.422, 10.467, 6.759], [2.574, 4.517, 10.203], [7.149, 10.09, 9.251], [7.236, 10.283, 1.293], [7.281, 9.796, 4.157], [0.228, 4.592, 8.316], [2.006, 1.313, 10.081], [8.107, 1.751, 3.204], [10.13, 10.759, 4.627], [9.979, 7.884, 4.442], [10.617, 0.219, 1.9], [7.59, 1.974, 8.089], [4.982, 9.02, 0.913], [7.441, 7.373, 0.583], [1.05, 3.051, 5.507], [4.717, 6.527, 9.153], [4.032, 3.268, 5.218], [8.95, 2.411, 5.615], [10.045, 10.096, 9.74], [7.705, 7.471, 5.99], [10.308, 7.08, 7.57], [2.818, 5.415, 7.177], [0.173, 2.956, 0.266], [2.337, 8.071, 6.807], [8.068, 4.605, 10.317], [6.973, 4.821, 4.886], [9.652, 8.673, 1.688], [5.149, 1.079, 8.682], [6.844, 7.186, 3.43], [2.16, 5.962, 4.703], [5.57, 1.487, 0.366], [7.484, 6.672, 8.673], [5.513, 9.409, 6.784], [0.147, 2.792, 2.944], [4.394, 8.691, 3.863], [4.432, 5.578, 3.611], [4.948, 0.764, 3.158], [10.74, 2.048, 7.971], [5.032, 6.945, 6.08], [1.715, 9.23, 4.063], [2.886, 2.836, 8.135], [2.731, 0.399, 6.753], [8.32, 1.783, 0.59], [6.412, 1.285, 5.761], [0.133, 5.461, 1.938]], "Sn": [[1.111, 3.033, 9.32], [10.227, 3.552, 6.626], [6.281, 5.197, 2.98], [6.094, 8.432, 5.032], [8.195, 0.655, 4.89], [3.212, 0.769, 8.608], [3.945, 4.624, 8.583], [9.14, 10.487, 0.613], [6.431, 6.056, 10.273], [3.359, 10.322, 3.352], [3.994, 5.227, 5.532], [10.671, 9.37, 3.259], [6.555, 1.34, 2.12], [9.284, 5.706, 8.768], [5.635, 10.378, 10.419], [6.585, 0.215, 7.516]], "Zn": [[9.855, 0.371, 8.095], [3.971, 2.475, 3.511], [6.573, 8.468, 1.959], [0.44, 1.533, 4.391], [1.688, 9.688, 6.077], [6.652, 6.116, 7.022], [0.36, 8.505, 8.884], [2.698, 2.213, 6.074], [1.214, 6.488, 6.536], [3.152, 7.145, 3.419]]}}, "structure_relaxed_by_dft": {"cubic_cell_side_angstrom": 10.783, "positions_angstrom": {"In": [[1.427, 1.604, 1.444], [9.378, 3.317, 1.661], [9.427, 8.62, 6.352], [4.078, 8.055, 7.789], [9.209, 6.631, 1.323], [2.938, 8.802, 0.379], [7.083, 2.704, 9.876], [6.992, 3.219, 6.333], [1.377, 6.095, 0.302], [4.242, 3.889, 0.895], [0.935, 4.565, 3.738], [8.655, 6.139, 4.572]], "O": [[10.222, 6.545, 10.296], [0.173, 9.713, 7.269], [10.327, 5.151, 5.271], [3.849, 9.716, 9.356], [5.769, 3.274, 2.374], [2.406, 7.284, 1.687], [8.318, 5.037, 2.502], [5.378, 4.0, 9.891], [2.381, 1.132, 4.038], [2.803, 3.115, 2.068], [5.432, 4.501, 7.148], [8.513, 4.547, 7.275], [1.859, 7.733, 9.776], [5.382, 5.661, 1.169], [2.592, 10.523, 1.53], [8.411, 10.452, 6.751], [2.573, 4.517, 10.204], [7.134, 10.069, 9.251], [7.23, 10.273, 1.296], [7.282, 9.778, 4.147], [0.233, 4.597, 8.307], [2.006, 1.32, 10.083], [8.112, 1.742, 3.192], [10.117, 10.736, 4.608], [9.968, 7.874, 4.418], [10.604, 0.221, 1.879], [7.586, 1.971, 8.077], [4.967, 9.012, 0.927], [7.429, 7.382, 0.585], [1.056, 3.049, 5.502], [4.711, 6.529, 9.16], [4.056, 3.263, 5.228], [8.947, 2.405, 5.606], [10.036, 10.085, 9.714], [7.705, 7.462, 5.985], [10.295, 7.08, 7.56], [2.823, 5.426, 7.184], [0.167, 2.976, 0.26], [2.338, 8.068, 6.797], [8.06, 4.607, 10.313], [6.968, 4.81, 4.885], [9.643, 8.663, 1.667], [5.147, 1.087, 8.667], [6.833, 7.176, 3.434], [2.156, 5.954, 4.71], [5.549, 1.483, 0.364], [7.479, 6.673, 8.67], [5.512, 9.399, 6.785], [0.149, 2.781, 2.937], [4.392, 8.685, 3.877], [4.419, 5.56, 3.602], [4.953, 0.761, 3.161], [10.731, 2.053, 7.968], [5.03, 6.934, 6.073], [1.716, 9.213, 4.042], [2.887, 2.839, 8.128], [2.74, 0.385, 6.756], [8.31, 1.782, 0.576], [6.403, 1.277, 5.748], [0.138, 5.463, 1.952]], "Sn": [[1.113, 3.041, 9.312], [10.221, 3.551, 6.618], [6.274, 5.194, 2.981], [6.093, 8.421, 5.034], [8.189, 0.649, 4.881], [3.211, 0.778, 8.604], [3.945, 4.62, 8.584], [9.125, 10.47, 0.594], [6.427, 6.056, 10.271], [3.365, 10.318, 3.355], [3.99, 5.223, 5.53], [10.667, 9.357, 3.233], [6.55, 1.341, 2.113], [9.279, 5.709, 8.757], [5.621, 10.366, 10.42], [6.582, 0.212, 7.512]], "Zn": [[9.851, 0.375, 8.066], [3.99, 2.477, 3.517], [6.563, 8.468, 1.976], [0.431, 1.526, 4.395], [1.692, 9.684, 6.053], [6.653, 6.111, 7.018], [0.377, 8.504, 8.857], [2.704, 2.182, 6.037], [1.206, 6.481, 6.536], [3.138, 7.147, 3.425]]}}, "run_times": ["melt and quench on the learned potential PET-MAD-S 1.6 (with VASP's single points, to correct its pressure), 6 runs (96 to 101 atoms): 2,858 to 6,070 s each on 16 vCPUs (AMD EPYC, Intel Xeon).", "r²SCAN+rVV10 relaxation in VASP, 6 runs (96 to 101 atoms): 985 to 2,973 s each on 16 vCPUs (AMD EPYC, Intel Xeon).", "r²SCAN response to a field in VASP, 4 runs (96 to 101 atoms): 1,107 to 3,863 s each on 16 vCPUs (AMD EPYC, Intel Xeon).", "r²SCAN+rVV10 force constants in VASP, 4 runs (96 to 101 atoms): 1,459 to 2,311 s each on 16 vCPUs (AMD EPYC, Intel Xeon).", "r²SCAN+rVV10 elastic constants in VASP, 6 runs (96 to 101 atoms): 2,016 to 4,736 s each on 16 vCPUs (AMD EPYC, Intel Xeon).", "HSE06 levels in VASP, 4 runs (96 to 101 atoms): 188 to 459 s each on 16 vCPUs (AMD EPYC, Intel Xeon).", "r²SCAN optical spectrum in VASP, 4 runs (96 to 101 atoms): 1,390 to 2,738 s each on 16 vCPUs (AMD EPYC, Intel Xeon)."]}